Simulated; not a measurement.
{"formula": "Pd13B2", "space_group": "P-1", "property": "plasma frequency and Fermi velocity", "method": {"name": "r²SCAN", "program": "The DFT code and BoltzTraP2 26.3.1", "known_error": "In our tests on 28 metals, its plasma frequencies missed the measured ones by 13% in the median and were mostly too high, most of all in the magnets Fe and FeSn, at 1.7 and 2.6 times the measured."}, "notes": ["The sums over the Fermi surface are at 300 K, without spin–orbit coupling. The plasma frequency is Drude's, unscreened. All electrons are taken to have one mean free path λ, which isn't calculated. Correlations that make electrons heavier are left out."], "caution": "Some of these results are doubtful; see the notes after them.", "structure": {"cell": {"a": 4.899, "b": 6.305, "c": 7.59, "alpha": 65.55, "beta": 88.75, "gamma": 82.6}, "sites": [["Pd", "1a", 0, 0, 0], ["Pd", "2i", 0.0696, 0.5317, 0.3069], ["Pd", "2i", 0.1643, 0.0718, 0.6142], ["Pd", "2i", 0.2317, 0.6108, 0.9256], ["Pd", "2i", 0.3087, 0.1641, 0.2257], ["Pd", "2i", 0.3927, 0.6852, 0.5504], ["Pd", "2i", 0.4582, 0.2343, 0.8492], ["B", "2i", 0.2005, 0.8368, 0.286]], "relaxed_in": "r²SCAN", "starting_structure": "a calculated one from the Alexandria database"}, "values": {"plasma_frequency_eV": 4.2, "rms_fermi_velocity_1e5_m_per_s": 3.59, "resistivity_times_mean_free_path_1e-16_ohm_m2": 12.3, "lowest_plasma_frequency_eV": 3.83, "highest_plasma_frequency_eV": 4.46, "resistivity_times_mean_free_path_along_best_axis_1e-16_ohm_m2": 11.0, "resistivity_times_mean_free_path_along_worst_axis_1e-16_ohm_m2": 14.9}, "ground_state": {"method": "r²SCAN", "program": "dft", "energy_above_hull_meV_per_atom": 18, "magnetic_order": "none"}, "notes_on_the_results": {"notes": ["The plasma frequency is 4.46 eV at 21° from b, 4.29 at 23° from a and 3.83 at 12° from [1−11], with a root mean square of 4.20. On their own k-mesh, these sums have 0.74 states per eV and atom at the Fermi level.", "The resistivity times λ is 11.0 × 10⁻¹⁶ Ω m² at 14° from b, 11.5 at 28° from [10−1] and 14.9 at 12° from [1−11], with a harmonic mean of 12.3.", "These figures aren't quite converged: between the two densest k-meshes that were used, the lowest, the middle and the highest plasma frequency differ by 0.19, 0.16 and 0.13 eV, and their root mean square by 4%.", "A check of the slopes at some points suggests that the interpolation makes the plasma frequency about 5% too low."]}, "run_times": {"this_property": ["r²SCAN single point with band energies, 33 runs (15 atoms, 240 k-points): from 26 s (bands at 170 k-points) to 56 s (bands at 633 k-points) on 16 vCPUs (AMD EPYC), summing to 23 min.", "BoltzTraP2, band interpolation and Boltzmann transport, 3 runs (15 atoms): from 8 s (11 bands, 170 irreducible k-points) to 19 s (14 bands, 1,348 irreducible k-points) on 4 vCPUs (AMD EPYC), summing to 39 s.", "BoltzTraP2, band interpolation and Boltzmann transport, 2 runs (15 atoms, 14 bands): 45 s (4,082 irreducible k-points) and 7.4 min (10,756 irreducible k-points) on 32 vCPUs.", "Together these used 11 vCPU-hours."]}}